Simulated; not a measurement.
{"formula": "Al2TeSe4", "space_group": "I4/m", "property": "surface energy and band edges", "of": {"face": "(1 0 1)", "termination": "Se, with Al at 0.40 Å, Se at 0.78 Å and Te at 1.62 Å beneath it as cut"}, "method": {"name": "r²SCAN+rVV10 on a slab, with HSE06 for the band edges that are marked so", "program": "dft", "known_error": "In our tests on ten faces, ionisation energies were on average 0.4 eV off in HSE06 and 0.8 in r²SCAN, and up to 1.1 and 1.7 too low (MgO), and seven faces' affinities 0.3 and 0.4 eV off on average, and up to 0.9 and 1.2; the surface energy is untested."}, "notes": ["The cut breaks 5.4 Al–Se (2.41 Å) bonds per nm², for the two new faces together.", "The slab is bare and stoichiometric. A learned potential (PET-OMat) chose its cut and starting positions, from which r²SCAN+rVV10 relaxed it, with its middle held. A reconstruction may have been missed.", "The remaining notes are on the crystal's structure and ground state.", "The gap in r²SCAN+rVV10 is typically 20 to 30% too narrow, by our tests.", "With spin–orbit coupling a gap in r²SCAN+rVV10 is usually too narrow, so it needn't be nearer the real one than the gap without."], "caution": "Some of these results are doubtful; see the notes after them.", "structure": {"cell": {"a": 7.548, "c": 6.352}, "sites": [["Al", "4d", 0, 0.5, 0.25], ["Te", "2a", 0, 0, 0], ["Se", "8h", 0.1731, 0.3332, 0]], "relaxed_in": "r²SCAN+rVV10", "starting_structure": "a calculated one, made by putting other elements into a structure from the Materials Project or the Crystallography Open Database and relaxing it with the learned potential PET-OMat", "slab": {"atoms": 35, "thickness_A": 24.3, "surface_cell": {"a": 6.21, "b": 6.21, "gamma": 74.8}}}, "values": {"surface_energy_J_per_m2": 0.46, "ionisation_energy_eV": 5.91, "electron_affinity_eV": 4.23, "ionisation_energy_hse06_eV": 6.2, "electron_affinity_hse06_eV": 4.01, "gap_at_face_eV": 1.69, "tensile_surface_stress_averaged_over_directions_N_per_m": -0.3, "outer_atoms_move_out_from_slab_middle_A": {"Se": 0.29}}, "ground_state": {"method": "r²SCAN+rVV10", "program": "dft", "energy_above_hull_meV_per_atom": 0, "magnetic_order": "none"}, "notes_on_the_results": {"notes": ["Relaxing forms new Al–Se bonds of 2.55 Å in place of severed ones.", "It moves Al atoms by up to 1.4 Å, so the values are of a face that has rearranged, and may no longer end as it was cut.", "The values leave out spin–orbit coupling, which takes the crystal's gap from 1.69 to 1.58 eV, and can move both band edges."]}, "run_times": {"this_property": ["The learned potential PET-OMat, first guess at the structure, which DFT may not use (7 atoms): 9 s on 4 vCPUs (AMD EPYC).", "The learned potential PET-OMat, screening and relaxations of candidate slabs, 3 runs (at most 128 atoms): from 46 s (1 face) to 3.2 min (13 faces) on 16 vCPUs (Intel Xeon), summing to 4.9 min.", "r²SCAN+rVV10 relaxation in a fixed cell, 3 runs (cell with vacuum): from 43 s (28 atoms, 9 k-points, 6 steps) to 1.8 min (42 atoms, 6 k-points, 7 steps) on 4 vCPUs, summing to 4.3 min.", "r²SCAN+rVV10 relaxation in a fixed cell, 3 runs (cell with vacuum, 5 steps): from 14 s (35 atoms, 9 k-points) to 30 s (42 atoms, 9 k-points) on 16 vCPUs, summing to 64 s.", "r²SCAN+rVV10 single point, 8 runs: from 7 s (7 atoms, 80 k-points) to 2.7 min (21 atoms, 16 k-points, cell with vacuum) on 4 vCPUs, summing to 6.5 min.", "r²SCAN+rVV10 single point, 4 runs (cell with vacuum): from 9 s (42 atoms, 4 k-points) to 31 s (56 atoms, 8 k-points) on 16 vCPUs, summing to 87 s.", "r²SCAN+rVV10 single point with band energies, 3 runs (cell with vacuum): from 22 s (42 atoms, 12 k-points, bands at 16 k-points) to 85 s (56 atoms, 8 k-points, bands at 14 k-points) on 16 vCPUs, summing to 2.2 min.", "r²SCAN+rVV10 single point with band energies (7 atoms, 45 k-points, bands at 1 k-point): 7 s on 4 vCPUs (Intel Xeon).", "HSE06 single point with band energies (7 atoms, 45 k-points, bands at 5 k-points): 6 s on 16 vCPUs (AMD EPYC).", "HSE06 single point, 3 runs (4 k-points, cell with vacuum): from 12 s (21 atoms) to 41 s (42 atoms) on 16 vCPUs, summing to 85 s.", "Together these used 3.7 vCPU-hours.", "These runs were for 3 cuts of its faces together."]}}